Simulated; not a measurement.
{"formula": "SrMnO4", "space_group": "P2_1/c", "property": "Bader charges", "method": {"name": "r²SCAN+U (U = 1.7 eV on Mn), with Bader's analysis of the density", "program": "our DFT code", "known_error": "In our tests on over 100 crystals, our DFT code's and VASP's mean charges of an element differed by 0.01 e in the median, and by about 0.3 e at most, in perchlorates, where our DFT code's match a calculation with all the electrons."}, "notes": ["Sites are numbered by element in the order of the structure's list, and are given only where an element's atoms differ by 0.05 e or more.", "A Bader charge is not an oxidation state: in a salt it's usually smaller, and in an alloy it also counts how the atoms share the space.", "Our own script averages the atoms' charges, and gives any maximum of the density on a bond between two like atoms of a non-metal or metalloid to those atoms.", "The remaining notes are on the crystal's structure and ground state.", "In our tests on oxides, the gap in r²SCAN with a U missed measured ones by 0.5 eV on average, and was about as often too wide as too narrow.", "r²SCAN+U can choose the wrong magnetic order, or give one to a crystal that really has none."], "caution": "The crystal's structure or ground state is in some doubt; see the notes after the results.", "values": {"mean_charges_e": {"Sr": 1.7, "Mn": 2.03, "O": -0.93}, "charges_of_unlike_sites_e": {"O1": -0.97, "O2": -0.94, "O3": -0.92, "O4": -0.9}, "mean_basin_volumes_Å3": {"Sr": 16.4, "Mn": 7.3, "O": 15.4}}, "structure": {"cell": {"a": 6.722, "b": 7.374, "c": 8.569, "beta": 126.45}, "sites": [["Sr", "4e", 0.1721, 0.1577, 0.2729], ["Mn", "4e", 0.3101, 0.6651, 0.1975], ["O", "4e", 0.1143, 0.664, 0.6195], ["O", "4e", 0.2042, -0.0041, 0.7618], ["O", "4e", 0.3268, 0.6038, 0.0225], ["O", "4e", 0.4085, 0.2187, 0.1215]], "relaxed_in": "r²SCAN+U (U = 1.7 eV on Mn)", "starting_structure": "a guess, made by putting other elements into another crystal's structure, and relaxing or resizing it with learned potentials"}, "ground_state": {"method": "r²SCAN+U", "program": "our DFT code", "energy_above_hull_meV_per_atom": 110, "magnetic_order": "ferromagnetic", "kind_of_order_is_decided_in_this_method": false}, "notes_on_the_results": {"notes": ["The remaining notes are on the crystal's structure and ground state.", "The magnetic order is undecided, since the lowest states are too close to rank with confidence.", "The gap depends on the order: in r²SCAN+U and on the same k-points, another state, with opposed spins and no net moment, has a gap that is 0.25 eV wider."]}, "run_times": {"this_property": ["Our DFT code, r²SCAN+U single point with Bader charges (24 atoms, 128 k-points, spin-polarised): 82 s on 16 vCPUs (AMD EPYC)."]}}